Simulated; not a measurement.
{"formula": "Ti3Nb2Pt", "space_group": "Cmmm", "property": "plasma frequency and Fermi velocity", "method": {"name": "r²SCAN", "program": "The DFT code and BoltzTraP2 26.3.1", "known_error": "In our tests on 28 metals, its plasma frequencies missed the measured ones by 13% in the median and were mostly too high, most of all in the magnets Fe and FeSn, at 1.7 and 2.6 times the measured."}, "notes": ["BoltzTraP2 interpolated the bands from 3381 irreducible k-points. The sums over the Fermi surface are at 300 K, without spin–orbit coupling. The plasma frequency is Drude's, unscreened. All electrons are taken to have one mean free path λ, which isn't calculated. Correlations that make electrons heavier are left out."], "structure": {"cell": {"a": 4.468, "b": 13.519, "c": 6.546}, "sites": [["Ti", "4k", 0, 0, 0.2582], ["Ti", "8n", 0, 0.3313, 0.2556], ["Nb", "2b", 0.5, 0, 0], ["Nb", "2c", 0.5, 0, 0.5], ["Nb", "4i", 0, 0.1672, 0], ["Pt", "4j", 0, 0.1672, 0.5]], "relaxed_in": "r²SCAN", "starting_structure": "a calculated one from the Alexandria database"}, "values": {"plasma_frequency_eV": 4.02, "rms_fermi_velocity_1e5_m_per_s": 3.13, "resistivity_times_mean_free_path_1e-16_ohm_m2": 10.4, "lowest_plasma_frequency_eV": 3.83, "highest_plasma_frequency_eV": 4.14, "resistivity_times_mean_free_path_along_best_axis_1e-16_ohm_m2": 9.58, "resistivity_times_mean_free_path_along_worst_axis_1e-16_ohm_m2": 11.6}, "ground_state": {"method": "r²SCAN", "program": "dft", "energy_above_hull_meV_per_atom": 94, "magnetic_order": "none"}, "notes_on_the_results": {"notes": ["The plasma frequency is 4.14 eV along a, 4.07 along c and 3.83 along b, with a root mean square of 4.02. On their own k-mesh, these sums have 1.04 states per eV and atom at the Fermi level.", "The resistivity times λ is 9.58 × 10⁻¹⁶ Ω m² along a, 10.3 along c and 11.6 along b, with a harmonic mean of 10.4."]}, "run_times": {"this_property": ["r²SCAN single point with band energies, 12 runs (12 atoms, 216 k-points): from 9 s (bands at 192 k-points) to 41 s (bands at 1,127 k-points) on 16 vCPUs, summing to 4.1 min.", "BoltzTraP2, band interpolation and Boltzmann transport, 4 runs (12 atoms, 12 bands): from 3 s (83 irreducible k-points) to 13 s (1,222 irreducible k-points) on 4 vCPUs (Intel Xeon), summing to 27 s.", "BoltzTraP2, band interpolation and Boltzmann transport (12 atoms, 12 bands, 3,381 irreducible k-points): 40 s on 32 vCPUs (AMD EPYC).", "Together these used 88 vCPU-minutes."]}}